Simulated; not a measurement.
{"formula": "InTe", "space_group": "Pm-3m", "property": "Bader charges", "method": {"name": "r²SCAN+rVV10, with Bader's analysis of the density", "program": "our DFT code", "known_error": "In our tests on over 100 crystals, our DFT code's and VASP's mean charges of an element differed by 0.01 e in the median, and by about 0.3 e at most, in perchlorates, where our DFT code's match a calculation with all the electrons."}, "notes": ["A Bader charge is not an oxidation state: in a salt it's usually smaller, and in an alloy it also counts how the atoms share the space.", "Our own script averages the atoms' charges, and gives any maximum of the density on a bond between two like atoms of a non-metal or metalloid to those atoms.", "Electrons between the atoms, as in an electride, count as an atom's unless the density has a maximum there.", "The values leave out spin–orbit coupling."], "caution": "The crystal's structure or ground state is in some doubt; see the notes after the results.", "structure": {"cell": {"a": 3.829}, "sites": [["In", "1a", 0, 0, 0], ["Te", "1b", 0.5, 0.5, 0.5]], "relaxed_in": "r²SCAN+rVV10", "starting_structure": "a calculated one from the Materials Project"}, "values": {"mean_charges_e": {"In": 0.65, "Te": -0.65}, "mean_basin_volumes_Å3": {"In": 22.8, "Te": 33.4}}, "ground_state": {"method": "r²SCAN+rVV10", "program": "our DFT code", "energy_above_hull_meV_per_atom": 322, "magnetic_order": "none"}, "notes_on_the_results": {"notes": ["The remaining notes are on the crystal's structure and ground state.", "The crystal lies 322 meV per atom above another structure of this formula, one built by analogy with a form of InSe, in space group R3m."]}, "run_times": {"this_property": ["Our DFT code, r²SCAN+rVV10 single point with Bader charges (2 atoms, 3,456 k-points): 5 s on 4 vCPUs (AMD EPYC)."]}}